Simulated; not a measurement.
{"title": "First ligand exchange, on Ge(100)-(2×1), with one OH and one H on each dimer, and every OH on the same side of the row: TiCl₄ binds at O–H and loses Cl as HCl", "sort": "first ligand exchange", "process": "Steps of this sort occur in a precursor's half-cycle of atomic layer deposition. These molecules and this surface are one of many combinations that were calculated for comparison, and need not be a working process.", "equation": "O–H* + TiCl₄ → O–TiCl₃* + HCl", "notation": "A star marks what is bound to the surface.", "surface": "Ge(100)-(2×1), with one OH and one H on each dimer, and every OH on the same side of the row", "molecules": ["TiCl₄, titanium tetrachloride", "HCl, hydrogen chloride"], "series": [{"series": "on several surfaces: TiCl₄ binds at X–H and loses Cl as HCl", "what_changes": "the surface", "here": "Ge(100)-(2×1), with one OH and one H on each dimer, and every OH on the same side of the row"}, {"series": "on Ge(100)-(2×1), with one OH and one H on each dimer, and every OH on the same side of the row: MCl₄ binds at O–H and loses Cl as HCl", "what_changes": "the central atom M", "here": "Ti"}, {"series": "on Ge(100)-(2×1), with one OH and one H on each dimer, and every OH on the same side of the row: TiL₄ binds at O–H and loses L as HL", "what_changes": "the ligand L", "here": "Cl"}], "method": {"slab": "The slab was cut from the bulk crystal, with 7 atomic layers and an H-capped back. The lowest 2 layers and their H are held. The best arrangements from annealing with the learned potential PET-MAD-S were at most 0.01 eV lower in DFT. The cell has r²SCAN+rVV10's own lattice constants. For this record DFT relaxed all but the 32 held atoms of the slab's 84 (Ge₅₆H₂₄O₄), in a periodic cell of 11.31 by 11.31 Å at 90° (1.28 nm²) that is 27.5 Å high.", "dft": "Plane-wave PAW DFT in our DFT code, with a cutoff of 540 eV (around which the plane waves fade out), a 2×2 mesh of k-points shifted from Γ by 0.5 and 0.5 of a step, Gaussian smearing of 0.01 eV and a dipole correction. Each gas is one molecule in a box, at the same cutoff. Structures were converged on r²SCAN+rVV10's own forces, to 0.03 eV/Å unless a doubt says otherwise, by our optimiser, in which a learned potential only chooses the next point. Each energy is then a single point with a search for lower electronic states, magnetic ones included. The values in HSE06-D3(BJ), rev-vdW-DF2 and RPBE are such single points on r²SCAN+rVV10's structures, and not those methods' own minima or saddles. RPBE has no dispersion term, so can put a state that dispersion binds, as it does a large adsorbed molecule, far too high.", "search": "Paths were searched with the potential PET-MAD (PET-MAD-S 1.6, learned from r²SCAN without spin), with D3(BJ) added. From 6 choices of reacting atoms it relaxed 241 poses with the bonds half made, tried to climb from 32 of them to saddles, and drove the bonds from 20 other starts, and found 52 paths, repeats included. The choices were of these sorts: at an OH bonded to one Ge, with that group's own hydrogen; at an OH bonded to one Ge, with that group's own hydrogen, from a start that also touches an OH bonded to one Ge. A second learned potential made 146 further searches for saddles and relaxed 200 poses of the adsorbed gas. The path that is given began as the second potential's proposal. 9 of the lowest paths were then tried in DFT. The record gives one that runs downhill from the gas if there is one, and otherwise the lowest, preferring those without side reactions. Each saddle has a negative curvature in DFT, and was followed down on both sides. A lower path, or another reaction altogether, may exist. Any barrier between the gas and the path's start wasn't searched for in DFT.", "clusters": "A value “on a cluster” is the slab's in HSE06-D3(BJ), plus the named method's less HSE06-D3(BJ)'s on H8Cl4Ge2O2Ti, which is cut from each structure around the reacting atoms, with H on its 6 cut bonds. A gas is its own cluster. Those runs are our DFT code's, all-electron and scalar-relativistic, with the functionals in x2c-TZVPPall with added diffuse functions, and with no counterpoise correction. CCSD(T) is on restricted Hartree–Fock orbitals, with a frozen core and frozen natural orbitals, in x2c-TZVPPall, and MP2 adds the step to x2c-QZVPPall with diffuse functions, without extrapolating. Whatever the cluster leaves out, such as most of a molecule's binding by dispersion, stays the hybrid's. As a test of the cut, the change from r²SCAN+rVV10 to HSE06-D3(BJ) in the barrier differs by 0.03 eV between cluster and slab, or 5% of that value.", "zero_point_terms": "They are harmonic, from the vibrations of 8 atoms at and around the reacting bonds, with all the others held. Each is for r²SCAN+rVV10's own states, and needn't suit a method whose value is between others.", "warnings": "The optimiser's points go through the program's interface for dynamics, which can warn of a trajectory's energy whenever the search jumps to an unrelated structure. A real change of electronic state at a given structure shows against its single point, and is then listed as a doubt."}, "known_errors": ["This sort of step missed our check against measurements. Against 4 measured apparent activation energies, of silanes with silica's OH and of water with Al–CH₃, with zero-point terms added, r²SCAN+rVV10 was off by 0.27 eV on average (31% of their mean size), and too low in 2. On the same structures the error was 0.26 eV (30%) in HSE06-D3(BJ), 0.28 eV (33%) in rev-vdW-DF2, 0.48 eV (56%) in RPBE. Of 5 differences over 0.3 eV between those cases, r²SCAN+rVV10 had the right sign in 3, and was off by 0.45 eV (55%) on average. One reference was measured in supercritical CO₂, and one is our slope through two measured rates. No barrier of a metal precursor, or on a nitride, was checked. As a rough test of energies, one molecule's ligand exchanges in r²SCAN+rVV10 released this share of a whole cycle's measured heat, which includes the film's condensation: 72% for Al₂O₃.", "In 97 random steps of this kind, searched with one potential, a second search with twice the tries found a path more than 0.1 eV lower, or one with no barrier, in 16, where barriers averaged 0.9 eV. Three slower ones hadn't ended, and neither search can find a mechanism that wasn't among its routes.", "On our structures, mostly of non-metals, VASP's single points repeated 133 of r²SCAN+rVV10's barriers to 0.008 eV on average (1% of their mean size), and 159 reaction energies to 0.012 eV (1%). A finer k-mesh moved such values by under 0.01 eV on average (under 1%), and by 0.17 eV at most.", "Energies are electronic ones, extrapolated to no smearing, with no zero-point, thermal or entropy terms and no spin–orbit coupling. They hold for this slab and coverage, and the slab's size wasn't varied for this case."], "reacting_bonds": {"site_and_mechanism": "at an OH bonded to one Ge, with that group's own hydrogen", "bonds_to_form": ["H82–Cl87", "Ti85–O81"], "bonds_to_break": ["O81–H82"], "bonds_free_to_break_or_stay": ["Ti85–Cl87"]}, "outcome": "One saddle was found on the path.", "values": [{"quantity": "barrier", "definition": "The energy of the saddle less that of the adsorbed complex. The path itself starts 0.32 eV above the latter, and no barrier between those two was calculated.", "eV": {"r²SCAN+rVV10": 0.73, "CCSD(T) on a cluster": 0.81, "HSE06-D3(BJ)": 0.7, "rev-vdW-DF2": 0.69, "RPBE": 0.63, "ωB97M-V on a cluster": 0.81}, "agreement": "The slab's 3 methods with dispersion span 0.04 eV, or 5% of r²SCAN+rVV10's value.", "zero_point_term_to_add_eV": {"r²SCAN+rVV10": -0.11}}, {"quantity": "saddle's energy from the gas", "definition": "The energy of the saddle less that of the reactants apart. It's negative where the saddle lies below the gas's level.", "eV": {"r²SCAN+rVV10": -0.46, "CCSD(T) on a cluster": -0.5, "HSE06-D3(BJ)": -0.59, "rev-vdW-DF2": -0.36, "RPBE": 0.83, "ωB97M-V on a cluster": -0.52}, "agreement": "The slab's 3 methods with dispersion agree on the sign, and span 0.23 eV, or 50% of r²SCAN+rVV10's value. RPBE, without dispersion, has the opposite sign to r²SCAN+rVV10.", "zero_point_term_to_add_eV": {"r²SCAN+rVV10": -0.08}}, {"quantity": "reverse barrier", "definition": "The energy of the saddle less that of the path's end.", "eV": {"r²SCAN+rVV10": 0.33, "CCSD(T) on a cluster": 0.54, "HSE06-D3(BJ)": 0.4, "rev-vdW-DF2": 0.35, "RPBE": 0.42, "ωB97M-V on a cluster": 0.5}, "agreement": "The slab's 3 methods with dispersion span 0.07 eV, or 21% of r²SCAN+rVV10's value.", "zero_point_term_to_add_eV": {"r²SCAN+rVV10": -0.02}}, {"quantity": "largest rise", "definition": "Each method's own largest rise from one state to a later one, between the reactants and the products, among the states that it calculated. In r²SCAN+rVV10 it's from the adsorbed complex to the saddle.", "eV": {"r²SCAN+rVV10": 0.73, "CCSD(T) on a cluster": 0.81, "HSE06-D3(BJ)": 0.7, "rev-vdW-DF2": 0.69, "RPBE": 0.83, "ωB97M-V on a cluster": 0.81}, "agreement": "The slab's 3 methods with dispersion span 0.04 eV, or 5% of r²SCAN+rVV10's value.", "zero_point_term_to_add_eV": {"r²SCAN+rVV10": -0.11}}, {"quantity": "adsorption energy", "definition": "The energy of the adsorbed complex less that of the reactants apart. It's negative where the gas binds, before it reacts. Only places near the reacting sites were searched.", "eV": {"r²SCAN+rVV10": -1.2, "CCSD(T) on a cluster": -1.31, "HSE06-D3(BJ)": -1.28, "rev-vdW-DF2": -1.04, "RPBE": 0.19, "ωB97M-V on a cluster": -1.33}, "agreement": "The slab's 3 methods with dispersion agree on the sign, and span 0.24 eV, or 20% of r²SCAN+rVV10's value. RPBE, without dispersion, has the opposite sign to r²SCAN+rVV10.", "zero_point_term_to_add_eV": {"r²SCAN+rVV10": 0.03}}, {"quantity": "reaction energy", "definition": "The energy of the products apart less that of the reactants apart. It's negative where the step releases energy. The surface after was relaxed from this path's end, and may not be in its lowest form.", "eV": {"r²SCAN+rVV10": -0.49, "CCSD(T) on a cluster": -0.77, "HSE06-D3(BJ)": -0.7, "rev-vdW-DF2": -0.45, "RPBE": 0.21, "ωB97M-V on a cluster": -0.77}, "agreement": "The slab's 3 methods with dispersion agree on the sign, and span 0.25 eV, or 51% of r²SCAN+rVV10's value. RPBE, without dispersion, has the opposite sign to r²SCAN+rVV10.", "zero_point_term_to_add_eV": {"r²SCAN+rVV10": -0.11}}, {"quantity": "reaction energy before anything leaves", "definition": "The energy of the path's end less that of the reactants apart.", "eV": {"r²SCAN+rVV10": -0.79, "CCSD(T) on a cluster": -1.04, "HSE06-D3(BJ)": -0.99, "rev-vdW-DF2": -0.7, "RPBE": 0.41, "ωB97M-V on a cluster": -1.02}, "agreement": "The slab's 3 methods with dispersion agree on the sign, and span 0.29 eV, or 37% of r²SCAN+rVV10's value. RPBE, without dispersion, has the opposite sign to r²SCAN+rVV10.", "zero_point_term_to_add_eV": {"r²SCAN+rVV10": -0.06}}, {"quantity": "desorption energy of what leaves", "definition": "The energy of the products apart less that of the path's end. It includes the surface's relaxation afterwards, and no barrier to it was searched for.", "eV": {"r²SCAN+rVV10": 0.3, "CCSD(T) on a cluster": 0.27, "HSE06-D3(BJ)": 0.29, "rev-vdW-DF2": 0.26, "RPBE": -0.2, "ωB97M-V on a cluster": 0.25}, "agreement": "The slab's 3 methods with dispersion agree on the sign, and span 0.04 eV, or 13% of r²SCAN+rVV10's value. RPBE, without dispersion, has the opposite sign to r²SCAN+rVV10.", "zero_point_term_to_add_eV": {"r²SCAN+rVV10": -0.05}}], "rate_constants": {"about": "log₁₀ of rates in s⁻¹ over one saddle at one site, by harmonic transition-state theory. Each takes its method's energies, and r²SCAN+rVV10's quantum vibrations of the atoms that the zero-point terms cover, with those under 50 cm⁻¹ raised to that. The spread is that of the methods with dispersion. It isn't the whole error, since tunnelling, other paths, anharmonic motion and the other atoms' entropy are left out. None is given where a barrier is too low for the theory, or from a molecule that the method binds by under 3kT. They haven't been checked against measurements, and aren't rates of growth or etching.", "tables": [{"of": "From the gas over the saddle. It's for a free site and an ideal gas at 1 Torr, and holds while adsorbed molecules mostly desorb again. None is given where they would mostly fill the site.", "rates": [{"celsius": 300, "log10_per_second": {"r²SCAN+rVV10": null, "CCSD(T) on a cluster": null, "HSE06-D3(BJ)": null, "rev-vdW-DF2": 4.1, "RPBE": -6.3, "ωB97M-V on a cluster": null}}, {"celsius": 400, "log10_per_second": {"r²SCAN+rVV10": 4.4, "CCSD(T) on a cluster": null, "HSE06-D3(BJ)": null, "rev-vdW-DF2": 3.6, "RPBE": -5.3, "ωB97M-V on a cluster": null}}]}, {"of": "From the adsorbed complex over the saddle. The molecule can desorb instead, so this doesn't rank gases by how readily they react.", "rates": [{"celsius": 100, "log10_per_second": {"r²SCAN+rVV10": 4.3, "CCSD(T) on a cluster": 3.2, "HSE06-D3(BJ)": 4.8, "rev-vdW-DF2": 4.9, "RPBE": null, "ωB97M-V on a cluster": 3.2}, "spread_in_decades": 1.7}, {"celsius": 200, "log10_per_second": {"r²SCAN+rVV10": 6.0, "CCSD(T) on a cluster": 5.2, "HSE06-D3(BJ)": 6.4, "rev-vdW-DF2": 6.5, "RPBE": null, "ωB97M-V on a cluster": 5.2}, "spread_in_decades": 1.3}, {"celsius": 300, "log10_per_second": {"r²SCAN+rVV10": 7.2, "CCSD(T) on a cluster": 6.5, "HSE06-D3(BJ)": 7.5, "rev-vdW-DF2": 7.6, "RPBE": null, "ωB97M-V on a cluster": 6.5}, "spread_in_decades": 1.1}, {"celsius": 400, "log10_per_second": {"r²SCAN+rVV10": 8.0, "CCSD(T) on a cluster": 7.4, "HSE06-D3(BJ)": 8.2, "rev-vdW-DF2": 8.3, "RPBE": null, "ωB97M-V on a cluster": 7.4}, "spread_in_decades": 0.9}]}, {"of": "Backwards from the path's end over the saddle. The molecule can desorb instead, so this doesn't rank gases by how readily they react.", "rates": [{"celsius": 100, "log10_per_second": {"r²SCAN+rVV10": 7.6, "CCSD(T) on a cluster": 4.8, "HSE06-D3(BJ)": 6.6, "rev-vdW-DF2": 7.4, "RPBE": null, "ωB97M-V on a cluster": 5.3}, "spread_in_decades": 2.8}, {"celsius": 200, "log10_per_second": {"r²SCAN+rVV10": 8.4, "CCSD(T) on a cluster": 6.2, "HSE06-D3(BJ)": 7.7, "rev-vdW-DF2": 8.3, "RPBE": null, "ωB97M-V on a cluster": 6.7}, "spread_in_decades": 2.2}, {"celsius": 300, "log10_per_second": {"r²SCAN+rVV10": 9.0, "CCSD(T) on a cluster": 7.1, "HSE06-D3(BJ)": 8.3, "rev-vdW-DF2": 8.8, "RPBE": null, "ωB97M-V on a cluster": 7.5}, "spread_in_decades": 1.9}, {"celsius": 400, "log10_per_second": {"r²SCAN+rVV10": 9.4, "CCSD(T) on a cluster": 7.8, "HSE06-D3(BJ)": 8.8, "rev-vdW-DF2": 9.2, "RPBE": null, "ωB97M-V on a cluster": 8.1}, "spread_in_decades": 1.6}]}]}, "notes": ["A separate search over sites and conformers found no product of this equation alone that lies more than 0.05 eV below this path's."], "states": {"about": "All of these are r²SCAN+rVV10's, unless a key names another method. An atom's number is its place in the cell, and a bonded neighbour is any atom within about 1.3 times the sum of the covalent radii, which at a saddle can be a mere contact. Energies count from the surface before the step, with any arriving gas far away. An imaginary wavenumber is from DFT's curvature along a direction that the optimiser's model gave, so its size is a lower limit. Stiff vibrations are the harmonic ones above 1300 cm⁻¹, of the atoms around the reacting bonds alone. Bader's charges are left out where their basins were doubtful, and on a slab with covalent bonds between like atoms, where their signs can mislead. Löwdin's are on another scale, and are too positive by the electrons that their orbitals miss, as their mean shows. A slab's gap and edges are those of the whole thin slab at its k-points, surface states and underside included, so they aren't the material's own. Those points omit Γ, so they can overstate even the slab's gap, and serve only to compare states. Where a molecule has no bound empty level, its LUMO is a state of its box. The dipole is the whole cell's, and is positive where its positive end is on top.", "in_order": [{"state": "the surface before the step", "is": "a minimum", "lengths_Å": {"O81–H82": 0.96}, "stiff_vibrations_per_cm": [3786], "bonded_neighbours_Å": {"O81": "H82 0.96, Ge55 1.80", "H82": "O81 0.96"}, "loewdin_charges_e": {"O81": -0.72, "H82": 0.42, "mean of all atoms": 0.03}, "gap_eV": {"r²SCAN+rVV10": 1.4, "HSE06-D3(BJ)": 1.8}, "band_edges_from_the_vacuum_eV": {"r²SCAN+rVV10": {"highest_filled": -5.07, "lowest_empty": -3.67}, "HSE06-D3(BJ)": {"highest_filled": -5.31, "lowest_empty": -3.5}}, "dipole_e_Å": -0.13}, {"state": "the arriving gas", "is": "a molecule of TiCl₄", "lengths_Å": {"Ti85–Cl87": 2.17}, "bonded_neighbours_Å": {"Ti85": "Cl89 2.17, Cl86 2.17, Cl87 2.17, Cl88 2.17", "Cl87": "Ti85 2.17"}, "loewdin_charges_e": {"Ti85": 1.13, "Cl87": -0.24, "mean of all atoms": 0.03}, "homo_lumo_gap_eV": {"r²SCAN+rVV10": 4.07, "HSE06-D3(BJ)": 5.11}}, {"state": "the adsorbed complex", "is": "a minimum off the path, the lowest that was found with the gas whole, which may lie at another site", "energy_eV": -1.2, "lengths_Å": {"Ti85–Cl87": 2.22, "Ti85–O73": 2.08, "Ti85–Ge49": 3.56}, "stiff_vibrations_per_cm": [3691], "bonded_neighbours_Å": {"Ge49": "O73 1.87, Ge41 2.44, Ge42 2.46, Ge52 2.50", "O73": "H74 0.99, Ge49 1.87, Ti85 2.08", "Ti85": "O73 2.08, Cl88 2.22, Cl87 2.22, Cl89 2.22, Cl86 2.27", "Cl87": "Ti85 2.22"}, "loewdin_charges_e": {"Ge49": 0.44, "O73": -0.68, "Ti85": 1.18, "Cl87": -0.28, "mean of all atoms": 0.03}, "gap_eV": {"r²SCAN+rVV10": 1.03, "HSE06-D3(BJ)": 1.68}, "dipole_e_Å": -0.62, "other_bonds_since_the_reactants": "O73–Ti85 formed"}, {"state": "the path's start", "is": "a minimum", "energy_eV": -0.87, "lengths_Å": {"H82–Cl87": 2.31, "Ti85–O81": 2.03, "O81–H82": 0.97, "Ti85–Cl87": 2.34}}, {"state": "the saddle", "is": "a saddle", "energy_eV": -0.46, "lengths_Å": {"H82–Cl87": 1.62, "Ti85–O81": 1.86, "O81–H82": 1.14, "Ti85–Cl87": 3.05}, "angles_deg": {"O81–H82–Cl87": 158, "Ti85–Cl87–H82": 46, "H82–O81–Ti85": 95, "Cl87–Ti85–O81": 61}, "imaginary_wavenumber_per_cm": 182, "stiff_vibrations_per_cm": [1451], "bonded_neighbours_Å": {"O81": "H82 1.14, Ti85 1.86, Ge55 1.90", "H82": "O81 1.14, Cl87 1.62", "Ti85": "O81 1.86, Cl89 2.17, Cl88 2.18, Cl86 2.19", "Cl87": "H82 1.62"}, "loewdin_charges_e": {"O81": -0.63, "H82": 0.3, "Ti85": 1.22, "Cl87": -0.45, "mean of all atoms": 0.03}, "gap_eV": {"r²SCAN+rVV10": 0.88, "HSE06-D3(BJ)": 1.5}, "dipole_e_Å": -0.62}, {"state": "the path's end", "is": "a minimum", "energy_eV": -0.79, "lengths_Å": {"H82–Cl87": 1.31, "Ti85–O81": 1.75, "O81–H82": 1.81, "Ti85–Cl87": 3.9}, "stiff_vibrations_per_cm": [2557], "bonded_neighbours_Å": {"O81": "Ti85 1.75, Ge55 1.86", "H82": "Cl87 1.31", "Ti85": "O81 1.75, Cl89 2.19, Cl88 2.19, Cl86 2.21", "Cl87": "H82 1.31"}, "loewdin_charges_e": {"O81": -0.62, "H82": 0.25, "Ti85": 1.2, "Cl87": -0.2, "mean of all atoms": 0.03}, "gap_eV": {"r²SCAN+rVV10": 1.27, "HSE06-D3(BJ)": 1.8}, "dipole_e_Å": -0.48}, {"state": "the surface after the step", "is": "a minimum", "lengths_Å": {"Ti85–O81": 1.73}, "bonded_neighbours_Å": {"O81": "Ti85 1.73, Ge55 1.83", "Ti85": "O81 1.73, Cl89 2.19, Cl88 2.20, Cl86 2.24"}, "loewdin_charges_e": {"O81": -0.59, "Ti85": 1.22, "mean of all atoms": 0.03}, "gap_eV": {"r²SCAN+rVV10": 1.37, "HSE06-D3(BJ)": 1.79}, "band_edges_from_the_vacuum_eV": {"r²SCAN+rVV10": {"highest_filled": -5.58, "lowest_empty": -4.22}, "HSE06-D3(BJ)": {"highest_filled": -5.8, "lowest_empty": -4.01}}, "dipole_e_Å": -0.5}, {"state": "the leaving gas", "is": "a molecule of HCl", "lengths_Å": {"H82–Cl87": 1.28}, "stiff_vibrations_per_cm": [2970], "bonded_neighbours_Å": {"H82": "Cl87 1.28", "Cl87": "H82 1.28"}, "loewdin_charges_e": {"H82": 0.28, "Cl87": -0.19, "mean of all atoms": 0.05}, "homo_lumo_gap_eV": {"r²SCAN+rVV10": 7.77, "HSE06-D3(BJ)": 8.29}}]}, "structures": {"about": "Positions in Å of the reacting groups and the atoms that hold them, with the vacuum along +z. The slab is periodic in its plane, so two bonded atoms may be printed a cell apart. The minima and saddles are r²SCAN+rVV10's.", "the path's start": "Ge55 0.62 -0.66 15.14; O81 0.44 -0.46 17.03; H82 1.30 -0.63 17.45; Ti85 -0.42 1.04 18.09; Cl86 -0.14 3.03 17.21; Cl87 1.69 0.95 19.08; Cl88 -2.20 0.41 16.84; Cl89 -1.49 1.15 20.00", "the saddle": "Ge55 0.61 -0.65 15.12; O81 0.36 -0.38 16.98; H82 1.35 -0.17 17.50; Ti85 -0.62 0.74 18.10; Cl86 -0.25 2.83 17.59; Cl87 2.40 0.53 18.51; Cl88 -2.60 0.33 17.28; Cl89 -0.76 0.29 20.22", "the path's end": "Ge55 0.61 -0.63 15.19; O81 0.27 -0.31 16.99; H82 1.85 -0.23 17.86; Ti85 -0.83 0.61 17.99; Cl86 -0.27 2.72 17.63; Cl87 3.00 0.06 18.41; Cl88 -2.84 0.22 17.20; Cl89 -0.60 0.04 20.08"}, "run_times": ["search for the step's paths with the learned potential PET-MAD and D3(BJ) (89 atoms): 1,783 s on 16 vCPUs (AMD EPYC).", "first guesses at the step's saddles with the learned potential PET-MAD and D3(BJ) (89 atoms): 272 s on 16 vCPUs (AMD EPYC).", "searches for saddles and their ends with a learned potential, and not DFT, 3 runs (89 atoms): 16 to 90 s each on one shared H100.", "turning groups about their bonds, with no energies: 3 s on 4 vCPUs (Intel Xeon).", "relaxations with a learned potential, and not DFT, 2 runs (87 to 89 atoms): 11 to 18 s each on one shared H100.", "checks of the proposed structures with the learned potential PET-MAD and D3(BJ), 2 runs (89 atoms): 21 to 135 s each on 8 vCPUs (Intel Xeon).", "r²SCAN+rVV10 relaxation in our DFT code, with the learned potential PET-MAD choosing the steps, 11 runs (84 to 89 atoms): 64 to 228 s each on 16 vCPUs (AMD EPYC, Intel Xeon).", "r²SCAN+rVV10 single point in our DFT code, with a search for lower electronic states, 14 runs (84 to 89 atoms): 137 to 675 s each on 16 vCPUs (AMD EPYC, AMD EPYC 9755, Intel Xeon).", "r²SCAN+rVV10 relaxation of a molecule in our DFT code, with the learned potential PET-MAD choosing the steps, 2 runs (2 to 5 atoms): 19 to 20 s each on 8 vCPUs (AMD EPYC).", "r²SCAN+rVV10 single point of a molecule in our DFT code, with a search for lower electronic states, 2 runs (2 to 5 atoms): 27 to 40 s each on 8 vCPUs (AMD EPYC, Intel Xeon).", "r²SCAN+rVV10 search for saddles and their ends in our DFT code, with the learned potential PET-MAD choosing the steps (89 atoms): 1,834 s on 16 vCPUs (AMD EPYC).", "search for the lowest product with the learned potential PET-MAD and D3(BJ) (89 atoms): 195 s on 16 vCPUs (Intel Xeon).", "rev-vdW-DF2 single point of a molecule in our DFT code, with a search for lower electronic states, 2 runs (2 to 5 atoms): 15 to 17 s each on 8 vCPUs (AMD EPYC).", "RPBE single point of a molecule in our DFT code, with a search for lower electronic states, 2 runs (2 to 5 atoms): 7 to 10 s each on 8 vCPUs (AMD EPYC).", "HSE06-D3(BJ) single point of a molecule in our DFT code, with a search for lower electronic states, 2 runs (2 to 5 atoms): 30 to 34 s each on 8 vCPUs (AMD EPYC, Intel Xeon).", "rev-vdW-DF2 single point in our DFT code, with a search for lower electronic states (84 atoms): 155 s on 16 vCPUs (AMD EPYC).", "RPBE single point in our DFT code, with a search for lower electronic states (84 atoms): 106 s on 16 vCPUs (AMD EPYC).", "HSE06-D3(BJ) single point in our DFT code, with a search for lower electronic states (84 atoms): 28 s on one H200.", "rev-vdW-DF2 single points on 4 structures in our DFT code, with a search for lower electronic states (89 atoms): 1,709 s on 16 vCPUs (Intel Xeon).", "RPBE single points on 4 structures in our DFT code, with a search for lower electronic states (89 atoms): 747 s on 16 vCPUs (AMD EPYC).", "HSE06-D3(BJ) single points on 4 structures in our DFT code, with a search for lower electronic states (89 atoms): 113 s on one H100.", "r²SCAN+rVV10 force constants by finite differences in our DFT code, 5 runs (84 to 89 atoms): 394 to 2,850 s each on 16 vCPUs (AMD EPYC, Intel Xeon).", "r²SCAN+rVV10 force constants by finite differences in our DFT code, 2 runs (2 to 5 atoms): 35 to 121 s each on 8 vCPUs (AMD EPYC).", "single points of a molecule or a capped cluster in HSE06-D3(BJ), ωB97M-V, r²SCAN+rVV10, in a triple-zeta basis, in our DFT code, 7 runs (2 to 17 atoms): 4 to 42 s each on 8 vCPUs (AMD EPYC, AMD EPYC 9755).", "CCSD(T) of a molecule or a capped cluster in a triple-zeta basis, with MP2 in a quadruple-zeta one, in our DFT code, 2 runs (2 to 12 atoms): 3 to 95 s each on 8 vCPUs (AMD EPYC 9755, Intel Xeon).", "CCSD(T) of a molecule or a capped cluster in a triple-zeta basis, with MP2 in a quadruple-zeta one, in our DFT code (5 atoms): 22 s on 16 vCPUs (AMD EPYC).", "CCSD(T) of a molecule or a capped cluster in a triple-zeta basis, with MP2 in a quadruple-zeta one, in our DFT code, 4 runs (15 to 17 atoms): 58 to 85 s each on 32 vCPUs (AMD EPYC, AMD EPYC 9755)."]}